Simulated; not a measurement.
{"series": "Monolayers with Si on the site of a cation beside O on the site of an anion", "what_changes": "the host", "about": "These values are gathered from the members' own records, and the series may have further members that aren't given here. A pair of members is compared in the methods that have both. The methods disagree on it if two put it in opposite orders, each by more than any stated margin, and it's otherwise too close to tell if one is within that margin. Signs are counted likewise. A percentage is null where the mean size is within the margin. Agreement between methods doesn't show that they're right.", "quantities": [{"quantity": "the neutral defect's formation energy, with every element from its own phase, in eV", "methods_and_checks": ["Plane-wave DFT, of single defects or pairs in free-standing monolayers, in cells of 72 to 252 sites at Γ, with no spin–orbit coupling. Each charge's lowest shape and spin was searched for, and charged cells are corrected to a lone defect. HSE06, r²SCAN+rVV10 and rev-vdW-DF2 are relaxed on their own lattices. The screened hybrid, whose exact exchange follows the sheet's screening, is a single point on HSE06's structure. X_Y is X on a site of Y, v a vacancy, ad an adatom and i an interstitial. The levels missed their lab check, by about 15% of the gap against 12 that were measured on substrates, and ordered those no better than chance. HSE06's type of doping was right in 24 of 26 cases. No formation energy was checked against a measurement."], "members": [{"member": "Si_Mo–O_S in MoS₂", "HSE06": 2.76, "r²SCAN+rVV10": 2.3, "rev-vdW-DF2": 2.35}, {"member": "Si_W–O_Se in WSe₂", "HSE06": 2.0, "r²SCAN+rVV10": 1.41, "rev-vdW-DF2": 1.35}, {"member": "Si_Mo–O_Se in MoSe₂", "HSE06": 2.25, "r²SCAN+rVV10": 1.74, "rev-vdW-DF2": 1.68}, {"member": "Si_Mo–O_Te in MoTe₂", "note": "At the charge 0, r²SCAN+rVV10 has another shape or spin than HSE06, and rev-vdW-DF2 starts from that.", "HSE06": 1.11, "r²SCAN+rVV10": 0.6, "rev-vdW-DF2": 0.5}, {"member": "Si_B–O_N in h-BN", "HSE06": 1.56, "r²SCAN+rVV10": 1.49, "rev-vdW-DF2": 1.29}, {"member": "Si_In–O_Se in InSe", "note": "In rev-vdW-DF2 a carrier spreads over the cell, unlike in HSE06. At the charge 0, r²SCAN+rVV10 has another shape or spin than HSE06, and rev-vdW-DF2 starts from that.", "HSE06": 0.17, "r²SCAN+rVV10": -0.18, "rev-vdW-DF2": -0.69}, {"member": "Si_Sn–O_S in SnS₂", "HSE06": -1.48, "r²SCAN+rVV10": -1.61, "rev-vdW-DF2": -1.74}], "agreement": {"margin": 0.1, "all methods": {"on_each_member's_sign": {"agree": 6, "disagree": 1}, "on_each_pair's_order": {"agree": 20, "disagree": 0, "too_close_to_tell": 1}}, "r²SCAN+rVV10 against HSE06": {"on_each_member's_sign": {"agree": 6, "disagree": 1}, "on_each_pair's_order": {"agree": 20, "disagree": 0, "too_close_to_tell": 1}, "mean_difference": -0.374, "mean_absolute_difference_as_percent_of_the_mean_size": 23.1, "mean_absolute_difference_in_changes_between_members_as_percent_of_their_mean_size": 14.0}, "rev-vdW-DF2 against HSE06": {"on_each_member's_sign": {"agree": 6, "disagree": 1}, "on_each_pair's_order": {"agree": 20, "disagree": 0, "too_close_to_tell": 1}, "mean_difference": -0.519, "mean_absolute_difference_as_percent_of_the_mean_size": 32.0, "mean_absolute_difference_in_changes_between_members_as_percent_of_their_mean_size": 15.5}}}, {"quantity": "the (+1/0) level, in eV above the middle of each method's own gap", "methods_and_checks": ["Plane-wave DFT, of single defects or pairs in free-standing monolayers, in cells of 72 to 252 sites at Γ, with no spin–orbit coupling. Each charge's lowest shape and spin was searched for, and charged cells are corrected to a lone defect. HSE06, r²SCAN+rVV10 and rev-vdW-DF2 are relaxed on their own lattices. The screened hybrid, whose exact exchange follows the sheet's screening, is a single point on HSE06's structure. X_Y is X on a site of Y, v a vacancy, ad an adatom and i an interstitial. The levels missed their lab check, by about 15% of the gap against 12 that were measured on substrates, and ordered those no better than chance. HSE06's type of doping was right in 24 of 26 cases. No formation energy was checked against a measurement."], "members": [{"member": "Si_Mo–O_S in MoS₂", "note": "HSE06's gap is 2.22 eV. At the charge +1, r²SCAN+rVV10 has another shape or spin than HSE06, and rev-vdW-DF2 starts from that.", "HSE06": -1.02, "screened hybrid": -0.99, "r²SCAN+rVV10": -0.97, "rev-vdW-DF2": -0.87}, {"member": "Si_W–O_Se in WSe₂", "note": "HSE06's gap is 2.08 eV.", "HSE06": -0.98, "screened hybrid": -0.94, "r²SCAN+rVV10": -0.9, "rev-vdW-DF2": -0.84}, {"member": "Si_Mo–O_Se in MoSe₂", "note": "HSE06's gap is 1.98 eV.", "HSE06": -0.92, "screened hybrid": -0.89, "r²SCAN+rVV10": -0.88, "rev-vdW-DF2": -0.91}, {"member": "Si_Mo–O_Te in MoTe₂", "note": "HSE06's gap is 1.57 eV. At the charge 0, r²SCAN+rVV10 has another shape or spin than HSE06, and rev-vdW-DF2 starts from that.", "HSE06": -0.69, "screened hybrid": -0.64, "r²SCAN+rVV10": -0.65, "rev-vdW-DF2": -0.59}, {"member": "Si_B–O_N in h-BN", "note": "HSE06's gap is 5.67 eV.", "HSE06": -1.59, "screened hybrid": -1.27, "r²SCAN+rVV10": -1.77, "rev-vdW-DF2": -1.82}, {"member": "Si_In–O_Se in InSe", "note": "HSE06's gap is 2.27 eV. In rev-vdW-DF2 a carrier spreads over the cell, unlike in HSE06. At the charge 0, r²SCAN+rVV10 has another shape or spin than HSE06, and rev-vdW-DF2 starts from that.", "HSE06": 0.43, "screened hybrid": 0.39, "r²SCAN+rVV10": 0.31, "rev-vdW-DF2": 0.25}, {"member": "Si_Sn–O_S in SnS₂", "note": "HSE06's gap is 2.52 eV. In HSE06 the charge +1 is never the lowest (negative U).", "HSE06": -0.9, "screened hybrid": -0.91, "r²SCAN+rVV10": -1.05, "rev-vdW-DF2": -0.93}], "agreement": {"margin": 0.1, "all methods": {"on_each_member's_sign": {"agree": 7, "disagree": 0}, "on_each_pair's_order": {"agree": 15, "disagree": 0, "too_close_to_tell": 6}}, "screened hybrid against HSE06": {"on_each_member's_sign": {"agree": 7, "disagree": 0}, "on_each_pair's_order": {"agree": 15, "disagree": 0, "too_close_to_tell": 6}, "mean_difference": 0.06, "mean_absolute_difference_as_percent_of_the_mean_size": 8.0, "mean_absolute_difference_in_changes_between_members_as_percent_of_their_mean_size": 17.8}, "r²SCAN+rVV10 against HSE06": {"on_each_member's_sign": {"agree": 7, "disagree": 0}, "on_each_pair's_order": {"agree": 15, "disagree": 0, "too_close_to_tell": 6}, "mean_difference": -0.0343, "mean_absolute_difference_as_percent_of_the_mean_size": 10.1, "mean_absolute_difference_in_changes_between_members_as_percent_of_their_mean_size": 19.7}, "rev-vdW-DF2 against HSE06": {"on_each_member's_sign": {"agree": 7, "disagree": 0}, "on_each_pair's_order": {"agree": 15, "disagree": 0, "too_close_to_tell": 6}, "mean_difference": -0.00571, "mean_absolute_difference_as_percent_of_the_mean_size": 12.9, "mean_absolute_difference_in_changes_between_members_as_percent_of_their_mean_size": 28.1}}}, {"quantity": "the (0/-1) level, in eV above the middle of each method's own gap", "methods_and_checks": ["Plane-wave DFT, of single defects or pairs in free-standing monolayers, in cells of 72 to 252 sites at Γ, with no spin–orbit coupling. Each charge's lowest shape and spin was searched for, and charged cells are corrected to a lone defect. HSE06, r²SCAN+rVV10 and rev-vdW-DF2 are relaxed on their own lattices. The screened hybrid, whose exact exchange follows the sheet's screening, is a single point on HSE06's structure. X_Y is X on a site of Y, v a vacancy, ad an adatom and i an interstitial. The levels missed their lab check, by about 15% of the gap against 12 that were measured on substrates, and ordered those no better than chance. HSE06's type of doping was right in 24 of 26 cases. No formation energy was checked against a measurement."], "members": [{"member": "Si_Mo–O_S in MoS₂", "note": "HSE06's gap is 2.22 eV.", "HSE06": 0.15, "screened hybrid": 0.18, "r²SCAN+rVV10": 0.16, "rev-vdW-DF2": 0.07}, {"member": "Si_W–O_Se in WSe₂", "note": "HSE06's gap is 2.08 eV.", "HSE06": -0.03, "screened hybrid": 0.01, "r²SCAN+rVV10": 0.01, "rev-vdW-DF2": -0.05}, {"member": "Si_Mo–O_Se in MoSe₂", "note": "HSE06's gap is 1.98 eV.", "HSE06": 0.0, "screened hybrid": 0.05, "r²SCAN+rVV10": 0.05, "rev-vdW-DF2": -0.04}, {"member": "Si_Mo–O_Te in MoTe₂", "note": "HSE06's gap is 1.57 eV. At the charge 0, r²SCAN+rVV10 has another shape or spin than HSE06, and rev-vdW-DF2 starts from that.", "HSE06": -0.08, "screened hybrid": -0.01, "r²SCAN+rVV10": 0.0, "rev-vdW-DF2": -0.03}, {"member": "Si_B–O_N in h-BN", "note": "HSE06's gap is 5.67 eV.", "HSE06": 3.42, "screened hybrid": 3.71, "r²SCAN+rVV10": 3.0, "rev-vdW-DF2": 3.16}, {"member": "Si_In–O_Se in InSe", "note": "HSE06's gap is 2.27 eV. In rev-vdW-DF2 a carrier spreads over the cell, unlike in HSE06. At the charge 0, r²SCAN+rVV10 has another shape or spin than HSE06, and rev-vdW-DF2 starts from that.", "HSE06": 0.74, "screened hybrid": 0.74, "r²SCAN+rVV10": 0.7, "rev-vdW-DF2": 0.79}, {"member": "Si_Sn–O_S in SnS₂", "note": "No such level was found in or near the gap."}], "agreement": {"margin": 0.1, "all methods": {"on_each_member's_sign": {"agree": 2, "disagree": 0, "too_close_to_tell": 4}, "on_each_pair's_order": {"agree": 11, "disagree": 0, "too_close_to_tell": 4}}, "screened hybrid against HSE06": {"on_each_member's_sign": {"agree": 3, "disagree": 0, "too_close_to_tell": 3}, "on_each_pair's_order": {"agree": 12, "disagree": 0, "too_close_to_tell": 3}, "mean_difference": 0.08, "mean_absolute_difference_as_percent_of_the_mean_size": 10.9, "mean_absolute_difference_in_changes_between_members_as_percent_of_their_mean_size": 7.9}, "r²SCAN+rVV10 against HSE06": {"on_each_member's_sign": {"agree": 3, "disagree": 0, "too_close_to_tell": 3}, "on_each_pair's_order": {"agree": 12, "disagree": 0, "too_close_to_tell": 3}, "mean_difference": -0.0467, "mean_absolute_difference_as_percent_of_the_mean_size": 14.5, "mean_absolute_difference_in_changes_between_members_as_percent_of_their_mean_size": 14.0}, "rev-vdW-DF2 against HSE06": {"on_each_member's_sign": {"agree": 2, "disagree": 0, "too_close_to_tell": 4}, "on_each_pair's_order": {"agree": 11, "disagree": 0, "too_close_to_tell": 4}, "mean_difference": -0.05, "mean_absolute_difference_as_percent_of_the_mean_size": 11.3, "mean_absolute_difference_in_changes_between_members_as_percent_of_their_mean_size": 9.8}}}]}